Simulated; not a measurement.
{"title": "The residual resistivity of Al3V (D022) with vacancies on sites of Al, 6.2 for each 100 of all its sites, which is 8% of its Al sites: a null result", "composition, at.%": {"Al": 73.3, "V": 26.7}, "the perfect crystal": "Al3V (D022), I4/mmm (139)", "series": ["The residual resistivity of Al3V (D022) with vacancies on sites of Al", "The residual resistivity of Al3V (D022) with defects, about 6 for each 100 of all the crystal's sites", "The residual resistivity of aluminides with vacancies on sites of Al, about 6 for each 100 of all the crystal's sites"], "method": "The Kubo–Greenwood formula, summed by our own script on the levels and velocities of plane-wave PAW DFT in VASP 6.6.1, in PBEsol, r²SCAN and LDA, all on structures that PBEsol relaxed at 400 eV on 2×2×2 k-points. Each method has one self-consistent run on each cell, on 8 other inequivalent k-points, at 400 eV, with a Gaussian smearing of 0.1 eV and the PBE PAW datasets Al and V_pv. The moments are collinear and began parallel, but were free to turn over, and no other magnetic order was tried. Each spin's resistivity is fitted alone, and the two are combined in parallel, as if no spin flipped. PBEsol comes first, since r²SCAN tends to overestimate metals' moments. Since weak moments are easily lost, each run's charge first settled without spin, and moments of 1.2 μB on each V then had 20 steps of plain mixing, before Pulay's. The atoms' relaxation lacked that care, and may have had smaller moments or none. The perfect crystal was run without spin. A periodic cell conducts perfectly by itself, so each one's conductivity, as a mean over directions, was summed with an added scattering rate η of 0.1 to 0.5 eV (a Lorentzian's half width), and fitted to 1/(ρ + aη) + cη. The result is the cells' mean ρ, and the extrapolation is our own. The atoms are at rest, so it leaves out phonons, as well as grain boundaries, surfaces, spin–orbit coupling and localisation beyond the cell.", "structures found by": "Three supercells of different shapes each had 144 Al and 48 V sites. In each, 12 random Al atoms were taken out. Each cell was shaken and relaxed on the learned potential PET-MAD, and PBEsol then relaxed its atoms and its cell. The disorder is frozen in, and wasn't annealed. We didn't calculate whether the crystal would hold so much, or would hold it in this form, so a real film may instead have other defects, clusters or a second phase.", "our tests": "We compared about 680 of our results with about 3 defects for each 100 sites, in PBEsol, with the dilute limit by another method and program, which they needn't match exactly. In hosts with ample carriers, about 530 defects with no spin gave a median of 0.99 times that limit, with four fifths between 0.78 and 1.22 times, and all between 0.3 and 2.5. Another 70 weak scatterers, whose limit is under 5 µΩ·cm, gave 0.8 to 2.3 times, and 34 that were run with spin 0.2 to 1.9. In semimetals and other hosts with few carriers, 46 gave 0.1 to 3.3 times. That leaves out the cases that we call unresolved and ten whose guests lay in another place, and no larger amount was compared. The functionals share these errors, so their spread is no bound on them.", "lab check": "This method narrowly passed its lab check on crystals. r²SCAN (or PBEsol, for three with moments) was off by a factor of 1.32 on average, where our limit for passing is 1.35, against the measured residual resistivities of 21 crystals with 2 to 26% of vacancies or solutes. It gave 0.6 to 1.3 times the measured value, but 3.5 times for one nitride whose perfect crystal is unstable. It put in the right order all ten pairs that differ only in amount, and whose measured values differ by over 20%. None had interstitials or exchanged atoms, and none was of NiAl, TiN, Ru, Mo, Rh or Ir.", "doubts": ["Some of these results are doubtful; see the notes after them."], "results": {"PBEsol": {"the residual resistivity, in µΩ·cm": null, "what the fit gave, which isn't to be taken as the resistivity, µΩ·cm": 153, "the same for the perfect crystal, which should give zero, µΩ·cm": 158.6, "states at the Fermi level, per eV and atom": 0.62, "the perfect crystal's states there": 0.21, "mean and largest size of an atom's moment, μB": [0.07, 1.5], "each cell's net moment and the sum of its atoms' moments' sizes, μB": [[5.3, 8.0], [22.2, 24.0], [5.9, 6.1]]}, "r²SCAN": {"the residual resistivity, in µΩ·cm": null, "what the fit gave, which isn't to be taken as the resistivity, µΩ·cm": 233, "the same for the perfect crystal, which should give zero, µΩ·cm": 113.8, "states at the Fermi level, per eV and atom": 0.24, "the perfect crystal's states there": 0.18, "mean and largest size of an atom's moment, μB": [0.23, 2.12], "each cell's net moment and the sum of its atoms' moments' sizes, μB": [[33.6, 39.8], [35.1, 41.6], [34.5, 40.6]]}, "LDA": {"the residual resistivity, in µΩ·cm": null, "what the fit gave, which isn't to be taken as the resistivity, µΩ·cm": 140, "the same for the perfect crystal, which should give zero, µΩ·cm": 146.9, "states at the Fermi level, per eV and atom": 0.68, "the perfect crystal's states there": 0.21, "mean and largest size of an atom's moment, μB": [0.02, 1.18], "each cell's net moment and the sum of its atoms' moments' sizes, μB": [[8.1, 8.2]]}}, "the relaxed cells, in PBEsol": {"density, g/cm³": 3.68, "the perfect crystal's density, g/cm³": 3.8, "swelling over the perfect crystal with as many sites, % by volume (unsure by 0.5 points or more)": -2.0, "the largest principal strain of any cell against the perfect crystal, at equal volumes, % (unsure by up to 2 points)": 3.1, "rms move of the atoms from their sites, Å": 0.12, "shortest and typical distance from an atom of the first element to the nearest of the second, Å": {"V–V": [3.5, 3.62], "V–Al": [2.51, 2.58], "Al–Al": [2.55, 2.62]}}, "the first cell": {"vectors, Å": [[7.347, -7.379, 8.324], [-11.036, -3.697, 8.331], [-3.675, -11.051, -8.307]], "atoms, Å": [["Al", -11.05, -14.75, 4.15], ["Al", -8.95, -14.51, 2.07], ["Al", -11.02, -12.92, 2.11], ["Al", 1.94, -12.91, 0.03], ["Al", -9.0, -14.91, 6.28], ["Al", -7.35, -14.8, 4.2], ["Al", -5.77, -14.58, 2.06], ["Al", -5.6, -12.89, -0.04], ["Al", -3.69, -12.87, -2.14], ["Al", -5.54, -11.05, -2.16], ["Al", -3.65, -7.4, -4.1], ["Al", -12.88, -11.08, 2.14], ["Al", 3.76, -12.83, 2.14], ["Al", -5.58, -16.63, 8.34], ["Al", -3.56, -16.81, 6.23], ["Al", -5.62, -14.99, 6.24], ["Al", -3.73, -14.75, 4.17], ["Al", -1.84, -14.72, 2.07], ["Al", -3.74, -12.9, 2.07], ["Al", -1.83, -12.88, 0.01], ["Al", 0.05, -12.91, -2.06], ["Al", -1.85, -11.07, -2.13], ["Al", -9.23, -9.32, 0.0], ["Al", -0.2, -16.75, 6.22], ["Al", -1.9, -14.78, 6.23], ["Al", -0.02, -14.71, 4.2], ["Al", 1.89, -14.74, 2.12], ["Al", 0.02, -12.87, 2.16], ["Al", -11.0, -11.08, 4.21], ["Al", -9.01, -11.27, 2.12], ["Al", -10.97, -9.3, 2.11], ["Al", 1.87, -9.22, 0.06], ["Al", -7.31, -12.95, 6.3], ["Al", -9.17, -11.07, 6.31], ["Al", -7.36, -11.12, 4.22], ["Al", -5.73, -11.21, 2.09], ["Al", -7.44, -9.19, 2.07], ["Al", -5.54, -9.2, -0.02], ["Al", -3.66, -9.23, -2.12], ["Al", -5.58, -7.4, -2.02], ["Al", 3.68, -11.07, 4.22], ["Al", -5.28, -14.61, 10.45], ["Al", -7.29, -12.91, 10.46], ["Al", -5.43, -12.91, 8.36], ["Al", -3.78, -12.94, 6.22], ["Al", -5.59, -10.98, 6.27], ["Al", -3.71, -11.05, 4.15], ["Al", -1.83, -11.06, 2.16], ["Al", -3.75, -9.26, 2.07], ["Al", -1.81, -9.24, 0.01], ["Al", 0.08, -9.29, -2.04], ["Al", -1.74, -7.33, -2.05], ["Al", -10.95, -7.34, 4.21], ["Al", -2.07, -14.59, 10.37], ["Al", -1.94, -12.91, 8.28], ["Al", -0.02, -12.9, 6.25], ["Al", -1.86, -11.08, 6.16], ["Al", 1.85, -11.05, 2.19], ["Al", 0.02, -9.24, 2.18], ["Al", -3.71, -5.56, -1.98], ["Al", 1.81, -11.1, 6.25], ["Al", -9.15, -9.11, 8.46], ["Al", -7.55, -9.03, 6.27], ["Al", -7.45, -7.37, 4.11], ["Al", -5.57, -7.33, 1.98], ["Al", -0.09, -12.89, 10.31], ["Al", 3.72, -7.39, 4.19], ["Al", -5.27, -11.21, 10.44], ["Al", -7.19, -9.25, 10.47], ["Al", -5.5, -9.17, 8.36], ["Al", -3.7, -9.2, 6.21], ["Al", -5.56, -7.36, 6.25], ["Al", -3.73, -7.36, 4.11], ["Al", -1.81, -7.36, 2.09], ["Al", -3.71, -5.55, 1.99], ["Al", -1.83, -5.54, 0.01], ["Al", -10.82, -9.05, 6.29], ["Al", -1.8, -3.69, -2.05], ["Al", -1.81, -1.83, 0.05], ["Al", -10.8, -5.68, 6.32], ["Al", 5.58, -7.45, 6.3], ["Al", -3.66, -11.09, 12.56], ["Al", -2.14, -11.17, 10.38], ["Al", -3.85, -8.99, 10.51], ["Al", -1.88, -9.21, 8.33], ["Al", -0.01, -9.26, 6.16], ["Al", -1.85, -7.36, 6.22], ["Al", 0.0, -7.39, 4.17], ["Al", 1.88, -7.34, 2.12], ["Al", 0.11, -5.42, 2.13], ["Al", -0.04, -11.07, 12.45], ["Al", 1.8, -11.13, 10.29], ["Al", -0.08, -9.31, 10.37], ["Al", 1.8, -9.27, 8.29], ["Al", 3.68, -9.24, 6.28], ["Al", 1.85, -7.35, 6.26], ["Al", -9.15, -5.62, 8.52], ["Al", -7.58, -5.74, 6.28], ["Al", -9.09, -3.65, 6.27], ["Al", -7.32, -7.41, 12.36], ["Al", -5.55, -5.54, 8.49], ["Al", -3.72, -5.52, 6.23], ["Al", -5.65, -3.73, 6.24], ["Al", -3.74, -3.72, 4.14], ["Al", -1.84, -3.7, 2.1], ["Al", 3.63, -9.23, 10.39], ["Al", 1.87, -16.6, 0.04], ["Al", -7.34, -20.3, 6.26], ["Al", -8.91, -18.25, 6.15], ["Al", -1.85, -7.38, 10.41], ["Al", -7.42, -16.72, 2.13], ["Al", -5.55, -16.55, 0.02], ["Al", -0.02, -5.5, 6.24], ["Al", -5.59, -14.69, -2.1], ["Al", 0.05, -3.66, 4.16], ["Al", 0.07, -1.9, 2.18], ["Al", -12.86, -12.92, 0.01], ["Al", -3.58, -20.01, 6.24], ["Al", -5.77, -18.26, 6.15], ["Al", -3.68, -18.44, 4.12], ["Al", -1.91, -18.43, 2.04], ["Al", -3.75, -16.5, 2.05], ["Al", -1.83, -16.56, 0.0], ["Al", 3.78, -5.47, 6.26], ["Al", -1.81, -14.73, -2.07], ["Al", -0.08, -18.44, 4.15], ["Al", -5.47, -11.09, -6.13], ["Al", 0.0, -16.59, 2.09], ["Al", -9.18, -12.84, -0.03], ["Al", -7.57, -12.77, -2.13], ["Al", -12.8, -14.83, 2.17], ["Al", -3.63, -9.3, -6.12], ["V", -11.02, -14.74, 0.05], ["V", -9.29, -16.55, 4.06], ["V", -7.4, -14.76, -0.09], ["V", -5.59, -12.94, -4.16], ["V", -7.34, -18.5, 8.4], ["V", -5.48, -16.58, 4.07], ["V", -3.7, -14.71, -0.02], ["V", -1.75, -12.94, -4.11], ["V", -1.88, -16.54, 4.07], ["V", 0.04, -14.72, 0.02], ["V", -11.09, -11.07, 0.09], ["V", -9.21, -12.95, 4.26], ["V", -7.34, -11.02, -0.02], ["V", 1.78, -16.57, 4.17], ["V", -7.31, -14.7, 8.43], ["V", -5.52, -12.91, 4.21], ["V", -3.71, -11.07, -0.03], ["V", -1.77, -9.18, -4.12], ["V", -3.71, -14.86, 8.25], ["V", -1.91, -12.94, 4.15], ["V", 0.05, -11.08, 0.06], ["V", 1.88, -12.95, 4.21], ["V", -9.19, -9.28, 4.14], ["V", -0.12, -14.8, 8.31], ["V", -7.33, -11.05, 8.37], ["V", -5.57, -9.2, 4.16], ["V", -3.63, -7.43, 0.01], ["V", -12.82, -9.21, 4.21], ["V", -5.51, -12.93, 12.59], ["V", -3.71, -11.0, 8.23], ["V", -1.9, -9.17, 4.15], ["V", 0.05, -7.35, 0.04], ["V", -0.1, -11.05, 8.27], ["V", 1.89, -9.18, 4.19], ["V", -1.82, -12.86, 12.49], ["V", -7.29, -7.37, 8.43], ["V", -5.58, -5.55, 4.12], ["V", -3.63, -3.66, 0.01], ["V", -5.51, -9.3, 12.58], ["V", -3.68, -7.34, 8.28], ["V", -1.84, -5.52, 4.16], ["V", -0.04, -3.68, 0.07], ["V", -1.85, -9.23, 12.48], ["V", -0.03, -7.37, 8.29], ["V", 1.87, -5.56, 4.22], ["V", 3.67, -7.39, 8.33], ["V", 1.78, -9.27, 12.38], ["V", -14.67, -14.76, 0.08]]}, "notes_on_the_results": {"doubts": ["This method couldn't resolve the resistivity, so none is given. The perfect crystal should give zero, but on average over the functionals it gives over half as much as these cells, as the fit can take low transitions between a crystal's own bands for scattering.", "A cell changed its shape by 3%, which a film's surroundings might not allow."]}, "run_times": ["relaxations with the learned potential PET-MAD, and not DFT, 4 runs (180 to 192 atoms): 23 to 35 s each on 4 vCPUs (AMD EPYC).", "PBEsol test for moments, in VASP, 4 runs (180 to 192 atoms): 645 to 1,796 s each on 32 vCPUs (AMD EPYC, Intel Xeon).", "PBEsol relaxation, in VASP, 4 runs (180 to 192 atoms): 453 to 6,419 s each on 32 vCPUs (AMD EPYC).", "r²SCAN single point with optical matrix elements, in VASP, 6 runs (180 to 192 atoms): 1,862 to 9,096 s each on 32 vCPUs (AMD EPYC, Intel Xeon).", "PBEsol single point with optical matrix elements, in VASP, 6 runs (180 to 192 atoms): 1,176 to 7,530 s each on 32 vCPUs (AMD EPYC, Intel Xeon).", "LDA single point with optical matrix elements, in VASP, 6 runs (180 to 192 atoms): 1,288 to 4,672 s each on 32 vCPUs (AMD EPYC)."]}